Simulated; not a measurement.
{"formula": "Sc4Ru2CuSn", "space_group": "R-3m", "property": "relaxed structure and formation energy", "method": {"name": "r²SCAN", "program": "dft", "known_error": "On alloys and other crystals with few anions or none in our tests, it missed measured formation enthalpies by 0.05 eV per atom and volumes by 1.5% on average. Its competing phases and elements may have used any of our builds. Put on one zero, their energies agreed within 0.13 meV per atom in nine of ten, but about one magnetic run in fifty ended in another state."}, "notes": ["A learned potential took the relaxation's first steps, and DFT finished it. No distortion of lower symmetry was looked for, except any that an order of spins or orbitals brings, so the crystal may be unstable against one.", "The values with spin–orbit coupling rest on a further run, with no atom moved. All the others leave it out.", "The hull is built from a list of measured and predicted phases of these elements, in the same method. Most of those were relaxed by a learned potential and then loosely by DFT, which in a few left the potential's cell as it was.", "In our tests the cohesive energies of 22 transition metals missed by 0.4 eV per atom on average, and a compound carries its elements' errors in proportion.", "The states at the Fermi level are averaged over about 0.1 eV.", "A label such as Sc1 counts that element's sites, in the structure's order.", "The formation energy is relative to hcp Sc (ferromagnetic in r²SCAN, unlike the real metal; the moments lower that metal by about 40 meV per Sc atom), hcp Ru, fcc Cu and grey Sn.", "Our list of phases has no other structure of this formula, so none was compared.", "r²SCAN puts grey tin, the reference for Sn, about 0.1 eV per atom too far below white tin, the metal (against the real difference in Mehl et al., arXiv:2010.07168). So a metal's formation energy can be about 0.1 eV too high for each Sn atom, as our fit to measured intermetallics also finds, with a wide scatter. That changes its energy above the hull only where elemental Sn is a competing phase."], "structure": {"cell": {"a": 4.649, "c": 22.855}, "sites": [["Sc", "6c", 0, 0, 0.1178], ["Sc", "6c", 0, 0, 0.3694], ["Ru", "6c", 0, 0, 0.2488], ["Cu", "3a", 0, 0, 0], ["Sn", "3b", 0, 0, 0.5]], "relaxed_in": "r²SCAN", "before_relaxation": {"source": "a calculated one from the Alexandria database", "space_group": "R-3m", "cell": {"a": 4.666, "c": 23.103}, "sites": [["Sc", "6c", 0, 0, 0.1178], ["Sc", "6c", 0, 0, 0.3698], ["Ru", "6c", 0, 0, 0.2492], ["Cu", "3a", 0, 0, 0], ["Sn", "3b", 0, 0, 0.5]]}}, "values": {"formation_energy_eV_per_atom": -0.524, "energy_above_hull_meV_per_atom": 82, "cohesive_energy_eV_per_atom": 5.01, "band_gap_eV": 0.0, "states_at_fermi_level_per_eV_per_atom": 0.54, "unenhanced_sommerfeld_coefficient_mJ_per_K2_per_mol_of_atoms": 1.28, "density_g_per_cm3": 6.57, "volume_Å3_per_atom": 17.83, "magnetic_order": "none", "formation_energy_with_spin_orbit_eV_per_atom": -0.523, "band_gap_with_spin_orbit_eV": 0.0, "states_at_fermi_level_with_spin_orbit_per_eV_per_atom": 0.54, "dimensions_of_bonding": 3, "is_polar": false, "nearest_neighbours_Å": {"Sc–Cu": 2.69, "Sc–Ru": 2.76, "Sc–Sn": 2.91}, "neighbours": {"Sc1": "1 Cu at 2.69 Å, 4 Ru (3 at 2.79 and 1 at 2.99 Å), 3 Sn at 2.91 Å and 6 Sc (3 at 3.27 and 3 at 3.49 Å)", "Sc2": "4 Ru (1 at 2.76 and 3 at 2.90 Å), 3 Cu at 2.81 Å, 1 Sn at 2.99 Å and 6 Sc (3 at 3.15 and 3 at 3.27 Å)", "Ru": "8 Sc at 2.76 to 2.99 Å and 3 Sn at 3.28 Å", "Cu": "8 Sc (2 at 2.69 and 6 at 2.81 Å) [cube]", "Sn": "8 Sc (6 at 2.91 and 2 at 2.99 Å) and 6 Ru at 3.28 Å"}, "shortest_distances_of_other_pairs_Å": {"Ru–Cu": 3.31}, "lowest_mixture_of_other_formulas": [{"formula": "Sc4Ru3Cu", "space_group": "P4/mmm", "share_of_atoms": 0.613, "formation_energy_eV_per_atom": -0.557, "structure_is_from": "Alexandria"}, {"formula": "Sc5Sn3", "space_group": "P6_3/mcm", "share_of_atoms": 0.194, "formation_energy_eV_per_atom": -0.753, "structure_is_from": "the Materials Project"}, {"formula": "ScCuSn", "space_group": "F-43m", "share_of_atoms": 0.145, "formation_energy_eV_per_atom": -0.607, "structure_is_by_analogy": true}, {"formula": "Sc6Ru5Sn", "space_group": "Immm", "share_of_atoms": 0.048, "formation_energy_eV_per_atom": -0.632, "structure_is_from": "Alexandria"}], "energy_above_that_mixture_meV_per_atom": 82}, "notes_on_the_results": {"notes": ["No lower state came from starting with parallel or opposed spins."]}, "run_times": {"relaxation_and_ground_state": ["The learned potential PET-MAD, first guess at the structure, which DFT may not use (8 atoms): 11 s on 4 vCPUs (AMD EPYC).", "r²SCAN single point, 9 runs: from 6 s (8 atoms, 256 k-points, light settings) to 30 s (16 atoms, 128 k-points, spin-polarised, light settings) on 4 vCPUs (AMD EPYC), summing to 2.5 min.", "r²SCAN single point, 2 runs (16 atoms, 128 k-points, spin-polarised, light settings): 16 to 19 s each on 16 vCPUs (AMD EPYC).", "r²SCAN relaxation (8 atoms, 256 k-points, 5 steps): 15 s on 4 vCPUs (AMD EPYC).", "r²SCAN single point with band energies (8 atoms, 338 k-points, bands at 154 k-points): 24 s on 4 vCPUs (AMD EPYC).", "r²SCAN single point with density of states (8 atoms, 196 k-points, 1,568-point k-mesh for the density of states): 16 s on 4 vCPUs (AMD EPYC).", "r²SCAN+SOC single point with density of states (8 atoms, 196 k-points, 1,568-point k-mesh for the density of states): 26 s on 16 vCPUs (AMD EPYC).", "Together these used 31 vCPU-minutes."]}}